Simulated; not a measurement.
{"formula": "Mg2Si", "space_group": "Fm-3m", "property": "an insulator's quasiparticle gap, as photoemission measures it", "method": {"name": "G₀W₀, starting from the crystal as relaxed in r²SCAN", "program": "dft", "settings": {"start": "PBE"}, "as_run": ["G₀W₀ from PBE, by the DFT code, on the structure that r²SCAN relaxed in the DFT code, with the screening's full dependence on frequency and without spin–orbit coupling or phonons."], "by_quantity": ["band gap, least direct gap: G₀W₀ from PBE"], "in_general": "One step of many-body perturbation theory corrects a starting functional's band edges for screened exchange and correlation. Excitons, phonons and spin–orbit coupling, which usually lower absorption edges, are left out. Started from r²SCAN it averaged 0.1 eV above 24 simple solids' measured gaps, and started from HSE06 0.3, scattering by 0.2. From r²SCAN, shallow filled d levels left gaps too narrow, by 1.4 eV in CuCl and 0.5 in ZnO, probably partly because our basis is incomplete. The DFT code calculates the quasiparticle levels. Our own scripts extrapolate them in plane waves and k-points, interpolate the corrections onto the crystal's denser bands, and for heavy atoms may estimate spin–orbit coupling from its effect in r²SCAN.", "caveats": ["One step of GW depends on its start. From PBE it usually leaves gaps too narrow, most with shallow filled d levels, or where it more than doubles PBE's gap."]}, "notes": ["G₀W₀ from PBE, by the DFT code, on the structure that r²SCAN relaxed in the DFT code, with the screening's full dependence on frequency and without spin–orbit coupling or phonons."], "caution": "Some of these results are doubtful; see the notes after them.", "values": {"band_gap_by_G₀W₀_from_PBE_in_eV": 0.62, "least_direct_gap_by_G₀W₀_from_PBE_in_eV": 2.42, "excess_of_the_least_direct_gap_over_the_band_gap_by_G₀W₀_from_PBE_in_eV": 1.8}, "structure": {"cell": {"a": 6.338}, "sites": [["Mg", "8c", 0.25, 0.25, 0.25], ["Si", "4a", 0, 0, 0]], "relaxed_in": "r²SCAN", "starting_structure": "a measured one from the Crystallography Open Database"}, "notes_on_the_results": {"notes": ["Band gap by G₀W₀: 0.62 eV, indirect, from Γ to X. The least direct gap is 2.42 eV, at Γ.", "In PBE, G₀W₀'s two edge states lie 0.20 eV apart. With bare exact exchange in place of PBE's exchange and correlation they would lie 4.3 eV apart, so screening takes back 3.7 eV. The quasiparticles' weights Z are 0.74 at the top and 0.76 at the bottom.", "Convergence: 343 k-points, with the screening and the empty bands cut off at 100 eV, give an unconverged 0.49 eV. Extrapolating the mesh, from 128 and 343 points, changes that by −0.02 eV. Extrapolating the basis, by runs with harder PAW files and cutoffs of up to 600 eV on a coarser mesh, changes it by +0.15 eV. The numerical error is about ±0.07 eV, mostly from the basis.", "So narrow a gap in PBE screens too strongly, and one step of GW from it is unreliable."], "on_the_method": {"caveats": ["So narrow a gap in PBE screens too strongly, and one step of GW from it is unreliable.", "The numerical error is about ±0.07 eV, mostly from the basis."], "uncertainty_of_the_calculation": {"band gap": "0.07 eV"}}}, "run_times": {"this_calculation": ["G₀W₀@PBE quasiparticle energies with their ground state, 4 runs (3 atoms): from 6 s (4×4×4 k-mesh, 157 bands, 100 eV screening cutoff) to 1.8 min (4×4×4 k-mesh, 618 bands, 260 eV screening cutoff) on 4 vCPUs (AMD EPYC), summing to 3.4 min.", "G₀W₀@PBE quasiparticle energies with their ground state (3 atoms, 4×4×4 k-mesh, 1,168 bands, 400 eV screening cutoff): 5.4 min on 16 vCPUs (Intel Xeon).", "G₀W₀@PBE quasiparticle energies with their ground state (3 atoms, 4×4×4 k-mesh, 2,136 bands, 600 eV screening cutoff): 13 min on 60 vCPUs (AMD EPYC).", "PBE ground state for G₀W₀, unfinished (3 atoms, 2×2×2 k-mesh): 1 s on 4 vCPUs (AMD EPYC).", "r²SCAN single point with band energies (3 atoms, 7×7×7 k-mesh, bands at 24 k-points): 1 s on 4 vCPUs (Intel Xeon).", "Together these used 15 vCPU-hours."]}}